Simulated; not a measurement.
{"formula": "BaRhZn2Ge", "space_group": "P4/mmm", "property": "plasma frequency and Fermi velocity", "method": {"name": "r²SCAN", "program": "The DFT code and BoltzTraP2 26.3.1", "known_error": "In our tests on 28 metals, its plasma frequencies missed the measured ones by 13% in the median and were mostly too high, most of all in the magnets Fe and FeSn, at 1.7 and 2.6 times the measured."}, "notes": ["BoltzTraP2 interpolated the bands from 1100 irreducible k-points. The sums over the Fermi surface are at 300 K, without spin–orbit coupling. The plasma frequency is Drude's, unscreened. All electrons are taken to have one mean free path λ, which isn't calculated. Correlations that make electrons heavier are left out."], "structure": {"cell": {"a": 4.879, "c": 4.736}, "sites": [["Ba", "1a", 0, 0, 0], ["Rh", "1d", 0.5, 0.5, 0.5], ["Zn", "2e", 0, 0.5, 0.5], ["Ge", "1c", 0.5, 0.5, 0]], "relaxed_in": "r²SCAN", "starting_structure": "a calculated one from the Alexandria database"}, "values": {"plasma_frequency_eV": 3.38, "rms_fermi_velocity_1e5_m_per_s": 4.08, "resistivity_times_mean_free_path_1e-16_ohm_m2": 19.3, "lowest_plasma_frequency_eV": 3.06, "highest_plasma_frequency_eV": 3.95, "resistivity_times_mean_free_path_along_best_axis_1e-16_ohm_m2": 15.1, "resistivity_times_mean_free_path_along_worst_axis_1e-16_ohm_m2": 22.5}, "ground_state": {"method": "r²SCAN", "program": "dft", "energy_above_hull_meV_per_atom": 130, "magnetic_order": "none"}, "notes_on_the_results": {"notes": ["The plasma frequency is 3.06 eV in the ab plane and 3.95 along c, with a root mean square of 3.38. On their own k-mesh, these sums have 0.59 states per eV and atom at the Fermi level.", "The resistivity times λ is 22.5 × 10⁻¹⁶ Ω m² in the ab plane and 15.1 along c, with a harmonic mean of 19.3."]}, "run_times": {"this_property": ["r²SCAN single point with band energies, 5 runs (5 atoms, 384 k-points): from 14 s (bands at 180 k-points) to 26 s (bands at 320 k-points) on 4 vCPUs (Intel Xeon), summing to 1.7 min.", "r²SCAN single point with band energies, 2 runs (5 atoms, 384 k-points): 6 s (bands at 448 k-points) and 17 s (bands at 1,100 k-points) on 16 vCPUs (Intel Xeon).", "BoltzTraP2, band interpolation and Boltzmann transport, 4 runs (5 atoms, 3 bands): from 3 s (75 irreducible k-points) to 11 s (1,100 irreducible k-points) on 4 vCPUs (AMD EPYC), summing to 25 s.", "Together these used 15 vCPU-minutes."]}}